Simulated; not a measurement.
{"material": "amorphous Ge₃₉Se₆₁", "family": "infrared chalcogenide glasses", "design": {"base": "Se", "second": "Ge", "second_percent": 39, "third": null, "third_percent": 0, "fourth": null, "fourth_percent": 0}, "nominal_atomic_percent": {"Ge": 39.0, "Se": 61.0}, "method": "One cell of this glass, which learned potentials quenched from the melt and DFT then relaxed. One cell's values scatter about the glass's. The melts were cooled under a load, which was chosen to bring six trial glasses near their measured densities. So fast a quench leaves more disorder than a real glass has, and the composition may really crystallise or unmix. VASP then calculated the cells in r²SCAN+rVV10 at one k-point, without spin. A cell counts as relaxed if no force is over 0.15 eV/Å. A learned potential proposes how the ions follow a strain or a field, and directions in which it slides are pinned. That can leave one cell's modulus a fifth too high. The moduli are Voigt's averages, an upper bound. Neighbours are counted within 0.4 Å of the sum of their covalent radii but not across four-membered rings, and their means are over the atoms. The mean bond length averages each kind of bond's median. The formation energy is from the elements' crystals and molecules, whose runs had their own cutoff and k-meshes, with no correction. The electrons' responses are plain r²SCAN's. The spectrum is of independent electrons on a finer mesh, with the empty bands raised by HSE06's shift. Tauc's line is fitted where α is 100,000 to 400,000 per cm. The index is at 1550 nm, from that spectrum alone. The index leaves out the defects' absorption, below the Tauc gap or under 0.25 eV in r²SCAN. A nearly gapless cell's index can be a fifth from the others'.", "check_against_measurements": {"summary": "Against measurements on chalcogenide films and glasses, this method's mean error, and its root-mean-square error in a change, were: density 3% low and 4% (32 cases, and 1 with no value); Young's modulus 14% low and 20% (32 cases); index 7% high and 11% (18 cases); dielectric constant κ 4% high and 24% (8 cases, and 2 with no value); Tauc gap 22% low and 29% (27 cases). Over amorphous materials of all sorts, they were 1% high and 2% for 50 bond lengths, and 1% high and 13% for 53 coordination numbers. Between like materials the Tauc gap did no better than predicting no change. There were too few cases to judge dielectric constant κ. No formation energy or thermal conductivity was compared.", "properties": {"density": {"bar": "met", "least_change_taken_as_resolved": "10%"}, "Young's modulus": {"bar": "missed, with an error in a change of 20%, against a bar of 13% and 44% for predicting no change", "least_change_taken_as_resolved": "22%"}, "refractive index": {"bar": "missed, with an error in a change of 11%, against a bar of 3.5% and 22% for predicting no change", "least_change_taken_as_resolved": "13%"}, "mean bond length": {"bar": "missed, with an error in a change of 2.7% among films, against a bar of 2% and 22% for predicting no change", "least_change_taken_as_resolved": "4%"}, "mean coordination number": {"bar": "missed, with an error in a change of 13% (15% among films), against a bar of 10% and 69% for predicting no change", "least_change_taken_as_resolved": "17%"}}, "failed": {"Tauc gap, between like materials": "an error in a change of 29%, against a bar of 9% and 24% for predicting no change"}}, "atoms_in_the_cell": {"Ge": 39, "Se": 61}, "density_g_per_cm3": 4.537, "youngs_modulus_gpa": 22.476, "mean_coordination": 2.74, "mean_bond_length_angstrom": 2.407, "formation_energy_ev_per_atom": -0.19, "static_dielectric_constant": 13.18, "refractive_index": 2.813, "tauc_gap_ev": 1.332, "bulk_modulus_gpa": 16.628, "shear_modulus_gpa": 8.816, "electronic_dielectric_constant": 7.574, "hse06_gap_between_levels_at_gamma_ev": 1.265, "failures": [], "structure_from_the_learned_potential": {"cubic_cell_side_angstrom": 14.029, "positions_angstrom": {"Ge": [[7.613, 4.354, 5.808], [6.654, 0.264, 0.396], [13.933, 4.851, 7.935], [4.518, 12.891, 0.641], [3.774, 10.59, 2.611], [7.373, 7.034, 13.798], [7.022, 12.116, 6.128], [6.181, 8.205, 9.939], [1.744, 2.716, 1.77], [12.43, 7.767, 5.438], [9.523, 12.952, 0.264], [7.749, 1.163, 7.505], [12.655, 1.74, 10.52], [10.661, 6.353, 0.182], [11.654, 0.085, 13.561], [2.297, 5.164, 4.613], [10.492, 8.615, 12.703], [8.523, 5.807, 3.231], [3.948, 2.138, 13.328], [1.712, 9.248, 5.278], [10.918, 10.159, 6.792], [4.107, 7.258, 6.903], [4.297, 5.241, 1.114], [0.678, 12.318, 3.396], [4.117, 0.137, 7.404], [9.329, 12.267, 3.502], [8.799, 4.636, 10.636], [12.717, 0.728, 2.893], [0.865, 8.691, 11.565], [4.372, 10.629, 8.671], [7.949, 11.758, 8.396], [11.199, 0.331, 7.503], [12.761, 3.576, 5.005], [12.662, 5.856, 11.284], [2.331, 3.165, 6.352], [12.899, 10.968, 12.133], [2.258, 1.524, 10.026], [6.021, 5.047, 8.948], [3.895, 8.241, 13.781]], "Se": [[1.609, 10.995, 1.674], [8.078, 8.891, 12.571], [7.949, 6.471, 9.016], [0.051, 10.411, 10.148], [0.881, 6.45, 10.761], [7.603, 10.675, 4.422], [8.528, 0.429, 1.934], [12.493, 1.869, 0.855], [12.568, 5.085, 13.492], [0.191, 7.998, 3.916], [6.507, 3.668, 10.765], [13.961, 2.518, 6.807], [13.47, 9.023, 13.446], [12.158, 4.056, 9.583], [0.12, 4.499, 3.395], [6.315, 11.503, 10.035], [5.493, 4.146, 6.796], [9.044, 3.159, 7.34], [0.64, 2.12, 11.667], [3.661, 1.362, 5.473], [10.596, 10.989, 11.903], [5.311, 6.581, 12.724], [2.089, 13.683, 8.574], [2.457, 7.056, 1.126], [2.708, 4.121, 13.503], [3.037, 9.526, 11.978], [4.193, 6.508, 9.389], [5.783, 1.078, 8.819], [13.685, 12.998, 12.983], [1.059, 11.513, 5.581], [2.735, 0.642, 0.653], [6.14, 2.606, 0.038], [8.39, 6.557, 5.502], [12.845, 13.795, 9.278], [7.164, 7.417, 2.122], [12.43, 12.416, 2.654], [9.437, 10.91, 1.4], [3.832, 8.907, 4.264], [3.616, 3.644, 3.144], [10.751, 1.58, 11.882], [4.655, 12.681, 3.097], [10.517, 8.984, 4.72], [9.391, 9.906, 8.581], [7.542, 0.28, 5.34], [7.925, 13.351, 12.599], [1.995, 8.47, 7.464], [4.608, 11.993, 6.479], [9.129, 13.823, 8.97], [11.825, 5.449, 6.249], [11.189, 1.933, 4.309], [12.743, 8.793, 7.534], [11.4, 12.347, 6.107], [4.076, 0.824, 11.357], [10.799, 5.779, 2.537], [5.274, 9.826, 0.882], [2.643, 3.537, 8.762], [0.907, 0.7, 3.756], [7.591, 3.621, 3.557], [8.69, 5.092, 13.374], [5.881, 9.005, 7.51], [11.001, 7.366, 10.618]]}}, "structure_relaxed_by_dft": {"cubic_cell_side_angstrom": 14.094, "positions_angstrom": {"Ge": [[7.658, 4.357, 5.802], [6.701, 0.237, 0.452], [14.071, 4.847, 8.016], [4.566, 12.931, 0.566], [3.763, 10.594, 2.58], [7.469, 7.06, 13.803], [7.104, 12.16, 6.149], [6.206, 8.233, 9.957], [1.703, 2.833, 1.592], [12.477, 7.753, 5.549], [9.61, 12.925, 0.138], [7.804, 1.16, 7.532], [12.734, 1.838, 10.605], [10.775, 6.389, 0.195], [11.689, 0.085, 13.601], [2.193, 5.171, 4.62], [10.564, 8.952, 13.052], [8.656, 5.767, 3.194], [4.042, 2.151, 13.382], [1.706, 9.281, 5.325], [10.946, 10.143, 6.92], [4.122, 7.276, 6.942], [4.286, 5.355, 1.081], [0.654, 12.376, 3.412], [4.16, 0.136, 7.413], [9.354, 12.284, 3.412], [8.837, 4.661, 10.807], [12.71, 0.727, 2.948], [0.876, 8.863, 11.553], [4.383, 10.675, 8.621], [7.959, 11.799, 8.45], [11.219, 0.281, 7.589], [12.778, 3.57, 5.107], [12.717, 5.973, 11.447], [2.315, 3.151, 6.385], [12.915, 11.147, 12.153], [2.285, 1.5, 10.097], [6.082, 5.065, 8.977], [3.923, 8.287, 13.732]], "Se": [[1.571, 11.024, 1.692], [8.083, 8.969, 12.626], [8.01, 6.494, 9.11], [0.075, 10.634, 10.179], [0.842, 6.606, 10.784], [7.657, 10.712, 4.426], [8.653, 0.386, 1.902], [12.32, 1.882, 0.942], [12.691, 5.003, 13.567], [0.165, 7.985, 4.009], [6.51, 3.67, 10.8], [14.016, 2.503, 6.893], [13.575, 9.178, 13.443], [12.26, 4.149, 9.691], [0.05, 4.415, 3.445], [6.275, 11.569, 10.046], [5.527, 4.225, 6.796], [9.075, 3.171, 7.371], [0.68, 2.096, 11.755], [3.638, 1.349, 5.486], [10.622, 11.341, 11.842], [5.355, 6.586, 12.767], [2.188, 13.691, 8.651], [2.398, 7.127, 0.958], [2.816, 4.159, 13.458], [3.126, 9.573, 11.888], [4.216, 6.509, 9.41], [5.807, 1.124, 8.81], [13.754, 13.101, 13.158], [1.112, 11.574, 5.6], [2.835, 0.708, 0.704], [6.243, 2.581, 0.003], [8.495, 6.531, 5.482], [12.93, 13.969, 9.341], [7.328, 7.414, 2.086], [12.432, 12.459, 2.776], [9.408, 10.909, 1.328], [3.801, 8.907, 4.242], [3.532, 3.731, 3.08], [10.8, 1.627, 11.933], [4.758, 12.663, 3.017], [10.585, 8.993, 4.809], [9.397, 9.943, 8.697], [7.648, 0.252, 5.365], [7.911, 13.38, 12.663], [2.009, 8.525, 7.524], [4.667, 12.064, 6.449], [9.118, 13.876, 9.058], [11.878, 5.454, 6.365], [11.213, 1.921, 4.432], [12.766, 8.76, 7.665], [11.364, 12.337, 6.216], [4.138, 0.842, 11.398], [10.892, 5.525, 2.523], [5.273, 9.823, 0.867], [2.659, 3.519, 8.812], [0.89, 0.694, 3.675], [7.608, 3.617, 3.563], [8.704, 5.053, 13.454], [5.922, 9.023, 7.501], [10.964, 7.416, 10.976]]}}, "run_times": ["melt and quench on a learned NEP in LAMMPS, and an anneal on PET-MAD-S 1.6, 6 runs (100 atoms): 710 to 750 s each on 4 vCPUs (Intel Xeon).", "r²SCAN+rVV10 relaxation in VASP, 6 runs (100 atoms): 349 to 3,459 s each on 16 vCPUs (AMD EPYC, Intel Xeon).", "r²SCAN response to a field in VASP, 4 runs (100 atoms): 1,932 to 2,663 s each on 16 vCPUs (AMD EPYC).", "r²SCAN+rVV10 force constants in VASP, 4 runs (100 atoms): 472 to 861 s each on 16 vCPUs (AMD EPYC, Intel Xeon).", "r²SCAN+rVV10 elastic constants in VASP, 6 runs (100 atoms): 705 to 1,176 s each on 16 vCPUs (AMD EPYC, Intel Xeon).", "HSE06 levels in VASP, 4 runs (100 atoms): 139 to 193 s each on 16 vCPUs (AMD EPYC, Intel Xeon).", "r²SCAN optical spectrum in VASP, 4 runs (100 atoms): 333 to 849 s each on 16 vCPUs (AMD EPYC, Intel Xeon)."]}